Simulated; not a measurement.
{"material": "amorphous Si₈₇Zr₁₃ oxide", "family": "silicate glasses and oxynitrides", "design": {"base": "Si", "second": "Zr", "second_percent": 13, "third": null, "third_percent": 0, "fourth": null, "fourth_percent": 0, "nitrogen": 0}, "nominal_atomic_percent": {"O": 66.67, "Si": 29.0, "Zr": 4.33}, "method": "One cell of this glass, which learned potentials quenched from the melt and DFT then relaxed. One cell's values scatter about the glass's. Springs kept the hot anions from pairing. So fast a quench leaves more disorder than a real glass has, and the composition may really crystallise or unmix. VASP then calculated the cells in r²SCAN+rVV10 at one k-point, without spin. A cell counts as relaxed if no force is over 0.15 eV/Å. A learned potential proposes how the ions follow a strain or a field, and directions in which it slides are pinned. That can leave one cell's modulus a fifth too high. The moduli are Voigt's averages, an upper bound. Neighbours are counted within 1.32 times the cation's usual distance to its three nearest anions, and their means are over the cations. The mean bond length averages each kind of bond's median. The formation energy is from the elements' crystals and molecules, whose runs had their own cutoff and k-meshes, with no correction. The electrons' responses are plain r²SCAN's. The spectrum is of independent electrons on a finer mesh, with the empty bands raised by HSE06's shift. Tauc's line is fitted where α is 30,000 to 100,000 per cm, and no gap is given where it ends well below the cells' lowest transitions. The index is at 633 nm, from ε∞ in a finite field, with that spectrum's dispersion.", "check_against_measurements": {"summary": "Against measurements on dense films and bulk glasses of oxides and oxynitrides, this method's mean error, and its root-mean-square error in a change, were: density 1% low and 5% (45 cases); Young's modulus 18% low and 21% (29 cases); index 1% high and 3% (34 cases); dielectric constant κ 3% low and 37% (76 cases); Tauc gap 13% low and 23% (31 cases, and 1 with no value). Over amorphous materials of all sorts, they were 1% high and 2% for 50 bond lengths, and 1% high and 13% for 53 coordination numbers. No formation energy or thermal conductivity was compared.", "properties": {"density": {"bar": "met", "least_change_taken_as_resolved": "12%"}, "Young's modulus": {"bar": "missed, with an error in a change of 21% (23% among films), against a bar of 11% and 64% for predicting no change", "least_change_taken_as_resolved": "26%"}, "refractive index": {"bar": "missed, with an error in a change of 4.1% among films, against a bar of 3.5% and 19% for predicting no change", "least_change_taken_as_resolved": "7%"}, "dielectric constant κ": {"bar": "missed, with an error in a change of 37% (45% among films), against a bar of 15% and 90% for predicting no change", "least_change_taken_as_resolved": "57%"}, "Tauc gap": {"bar": "missed, with an error in a change of 23%, against a bar of 9% and 39% for predicting no change", "least_change_taken_as_resolved": "26%"}, "mean bond length": {"bar": "missed, with an error in a change of 2.7% among films, against a bar of 2% and 22% for predicting no change", "least_change_taken_as_resolved": "4%"}, "mean coordination number": {"bar": "missed, with an error in a change of 13% (15% among films), against a bar of 10% and 69% for predicting no change", "least_change_taken_as_resolved": "17%"}}}, "atoms_in_the_cell": {"O": 66, "Si": 29, "Zr": 4}, "density_g_per_cm3": 2.384, "youngs_modulus_gpa": 53.816, "mean_coordination": 4.152, "mean_bond_length_angstrom": 1.691, "formation_energy_ev_per_atom": -3.018, "static_dielectric_constant": 4.536, "refractive_index": 1.505, "tauc_gap_ev": 6.178, "bulk_modulus_gpa": 27.503, "shear_modulus_gpa": 22.922, "electronic_dielectric_constant": 2.234, "hse06_gap_between_levels_at_gamma_ev": 5.663, "failures": [], "structure_from_the_learned_potential": {"cubic_cell_side_angstrom": 11.632, "positions_angstrom": {"O": [[5.557, 7.308, 10.948], [3.035, 7.57, 10.395], [7.182, 5.945, 8.748], [4.153, 10.949, 10.063], [4.331, 1.024, 0.425], [5.833, 3.844, 4.366], [10.28, 6.073, 6.271], [9.777, 6.225, 8.924], [1.047, 6.871, 5.534], [3.969, 10.76, 7.285], [6.314, 6.5, 4.525], [6.361, 8.414, 2.511], [8.281, 6.918, 2.711], [0.631, 7.652, 11.219], [0.213, 10.792, 3.445], [1.979, 3.266, 9.038], [10.451, 9.907, 8.241], [4.619, 9.928, 4.722], [6.134, 2.78, 11.31], [0.9, 2.512, 6.677], [7.24, 11.075, 4.133], [8.683, 10.77, 9.91], [2.323, 3.538, 4.722], [10.67, 7.174, 3.869], [11.308, 3.361, 4.477], [6.311, 10.78, 8.625], [7.465, 1.353, 9.546], [8.623, 3.038, 4.377], [11.236, 9.41, 1.393], [11.383, 4.43, 8.04], [3.979, 5.3, 9.614], [5.185, 0.953, 3.443], [7.778, 8.56, 4.817], [10.12, 8.83, 10.743], [8.241, 6.865, 11.052], [9.025, 10.49, 6.016], [6.424, 1.614, 6.156], [10.177, 2.408, 2.313], [9.467, 9.848, 3.403], [3.432, 3.185, 11.047], [10.362, 6.997, 1.224], [1.315, 7.079, 8.562], [6.259, 5.495, 1.397], [8.35, 8.374, 8.89], [11.505, 11.182, 6.111], [4.126, 2.876, 6.576], [9.905, 0.01, 1.566], [4.877, 1.302, 8.407], [6.466, 11.219, 11.227], [6.217, 3.573, 7.964], [8.764, 4.296, 7.457], [9.929, 4.892, 2.868], [2.176, 10.424, 5.285], [4.284, 5.6, 3.113], [4.11, 5.424, 5.645], [10.881, 8.638, 6.023], [8.736, 1.987, 0.117], [1.593, 5.309, 10.532], [3.829, 5.765, 0.538], [1.269, 1.164, 4.516], [2.222, 4.701, 7.02], [8.052, 3.812, 9.926], [4.7, 10.293, 1.234], [4.597, 3.431, 1.65], [3.405, 8.408, 6.497], [7.694, 1.414, 2.412]], "Si": [[11.093, 7.178, 5.416], [9.869, 6.462, 2.668], [10.972, 8.224, 0.34], [8.351, 6.849, 9.439], [5.238, 5.315, 4.395], [10.611, 10.477, 2.441], [9.078, 1.434, 1.62], [1.111, 3.666, 7.759], [8.38, 10.06, 4.594], [1.561, 6.912, 10.169], [4.188, 6.511, 10.758], [7.137, 7.614, 3.704], [2.762, 4.25, 10.083], [4.764, 11.317, 8.573], [4.852, 11.204, 11.554], [7.608, 2.473, 10.71], [4.654, 2.569, 0.278], [0.985, 2.637, 5.038], [5.498, 2.284, 7.263], [3.29, 4.024, 5.908], [7.233, 11.411, 9.804], [7.506, 4.358, 8.495], [10.461, 10.068, 6.633], [0.883, 11.266, 4.836], [9.941, 3.41, 3.561], [10.051, 5.258, 7.649], [4.718, 5.034, 1.674], [3.579, 9.925, 5.936], [9.44, 9.456, 9.426]], "Zr": [[6.875, 7.212, 0.781], [5.452, 10.743, 3.131], [2.371, 6.854, 6.909], [6.802, 2.024, 4.186]]}}, "structure_relaxed_by_dft": {"cubic_cell_side_angstrom": 11.59, "positions_angstrom": {"O": [[5.524, 7.299, 10.917], [2.988, 7.555, 10.409], [7.122, 5.965, 8.684], [4.144, 10.87, 9.986], [4.362, 0.998, 0.391], [5.818, 3.818, 4.379], [10.344, 6.035, 6.231], [9.725, 6.25, 8.863], [1.146, 6.903, 5.506], [3.917, 10.773, 7.201], [6.277, 6.488, 4.552], [6.372, 8.424, 2.555], [8.268, 6.903, 2.788], [0.547, 7.643, 11.135], [0.175, 10.795, 3.452], [1.952, 3.241, 9.021], [10.504, 9.774, 8.242], [4.629, 9.867, 4.67], [6.103, 2.809, 11.218], [0.874, 2.494, 6.649], [7.21, 11.093, 4.2], [8.697, 10.829, 9.726], [2.284, 3.546, 4.688], [10.715, 7.118, 3.829], [11.256, 3.208, 4.407], [6.282, 10.765, 8.492], [7.406, 1.409, 9.401], [8.581, 2.928, 4.347], [11.158, 9.319, 1.463], [11.308, 4.39, 8.058], [3.935, 5.29, 9.578], [5.127, 0.933, 3.404], [7.72, 8.559, 4.895], [9.981, 8.869, 10.792], [8.194, 6.836, 11.01], [9.018, 10.481, 6.079], [6.358, 1.581, 6.142], [10.07, 2.382, 2.226], [9.398, 9.824, 3.458], [3.403, 3.178, 11.039], [10.279, 6.922, 1.214], [1.321, 7.046, 8.516], [6.252, 5.52, 1.426], [8.287, 8.391, 8.877], [11.517, 11.134, 6.129], [4.062, 2.845, 6.551], [9.81, 11.549, 1.551], [4.82, 1.32, 8.4], [6.485, 11.191, 11.084], [6.159, 3.598, 7.898], [8.708, 4.336, 7.374], [9.865, 4.84, 2.901], [2.161, 10.246, 5.228], [4.264, 5.571, 3.126], [4.087, 5.4, 5.659], [10.845, 8.614, 5.952], [8.669, 1.93, 0.045], [1.563, 5.296, 10.52], [3.822, 5.733, 0.551], [1.398, 1.105, 4.551], [2.178, 4.674, 7.002], [8.023, 3.84, 9.848], [4.774, 10.206, 1.163], [4.626, 3.405, 1.658], [3.523, 8.355, 6.523], [7.584, 1.351, 2.337]], "Si": [[11.14, 7.156, 5.377], [9.836, 6.41, 2.684], [10.873, 8.182, 0.362], [8.293, 6.852, 9.394], [5.22, 5.288, 4.41], [10.533, 10.423, 2.467], [8.979, 1.382, 1.555], [1.077, 3.638, 7.746], [8.336, 10.056, 4.671], [1.52, 6.895, 10.131], [4.153, 6.495, 10.732], [7.122, 7.606, 3.759], [2.723, 4.229, 10.066], [4.725, 11.286, 8.498], [4.879, 11.142, 11.452], [7.566, 2.488, 10.604], [4.648, 2.556, 0.273], [0.998, 2.575, 5.011], [5.443, 2.285, 7.24], [3.243, 4.006, 5.89], [7.222, 11.416, 9.646], [7.454, 4.382, 8.42], [10.468, 10.016, 6.641], [0.916, 11.183, 4.834], [9.885, 3.332, 3.519], [10.02, 5.259, 7.61], [4.72, 5.014, 1.687], [3.594, 9.852, 5.892], [9.414, 9.445, 9.399]], "Zr": [[6.847, 7.241, 0.787], [5.467, 10.691, 3.085], [2.448, 6.818, 6.907], [6.75, 1.963, 4.173]]}}, "run_times": ["melt and quench on the learned potential PET-MAD-S 1.6 (with VASP's single points, to correct its pressure), 6 runs (99 to 102 atoms): 4,664 to 5,002 s each on 4 vCPUs (AMD EPYC).", "r²SCAN+rVV10 relaxation in VASP, 6 runs (99 to 102 atoms): 173 to 845 s each on 16 vCPUs (AMD EPYC).", "r²SCAN response to a field in VASP, 4 runs (99 to 102 atoms): 1,147 to 3,288 s each on 16 vCPUs (AMD EPYC, Intel Xeon).", "r²SCAN response to a field in VASP (again, by damped steps, as the Born charges had missed their sum rule), 3 runs (99 to 102 atoms): 1,441 to 2,488 s each on 16 vCPUs (AMD EPYC).", "r²SCAN+rVV10 force constants in VASP, 4 runs (99 to 102 atoms): 431 to 773 s each on 16 vCPUs (AMD EPYC, Intel Xeon).", "r²SCAN+rVV10 elastic constants in VASP, 6 runs (99 to 102 atoms): 468 to 1,109 s each on 16 vCPUs (AMD EPYC, Intel Xeon).", "HSE06 levels in VASP, 4 runs (99 to 102 atoms): 103 to 187 s each on 16 vCPUs (AMD EPYC).", "r²SCAN optical spectrum in VASP, 4 runs (99 to 102 atoms): 391 to 796 s each on 16 vCPUs (AMD EPYC, Intel Xeon)."]}